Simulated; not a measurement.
{"formula": "LuSBr", "space_group": "Pmmn", "property": "phonon spectrum", "method": {"name": "harmonic phonons by finite displacements in r²SCAN+rVV10", "program": "The DFT code for the forces and phonopy 4.13 for the interpolation, with our own scripts for the force constants and sums", "known_error": "In our tests of r²SCAN on insulators without moments, the highest optical frequency at Γ, without any longitudinal shift, was typically 1.3% from the measured one (91 crystals) and the entropy at 298 K 1.2% (62), with nine in ten within about 6 and 4%, but one soft polar mode was 30% too low."}, "notes": ["The force constants are from frozen waves at 9 distinct wavevectors, on a superlattice that is at least 13 Å across.", "The LO–TO splitting is from Born charges and ε∞ found by perturbation theory with r²SCAN.", "The optical frequencies at Γ are without the shift of the longitudinal modes.", "The sums over the modes are given whether or not the crystal survives to each temperature, and leave out anharmonicity and thermal expansion.", "An instability between the calculated wavevectors could be missed, as could a weak one to a uniform strain.", "The Debye temperature is that of a Debye spectrum with the same mean frequency, and can lie far from the usual one, which rests on the sound waves.", "The dispersion's lines are in the reciprocal axes of the conventional cell, and run from Γ up to the wave that doubles the primitive cell. A point with * is interpolated, which is least sure for the lowest branches, and can make a real mode imaginary. At ζ = 0 the longitudinal modes have their shift for that direction.", "Wavevectors q are in the reciprocal axes of the conventional cell.", "The remaining notes are on the crystal's structure and ground state.", "The gap in r²SCAN+rVV10 is typically 20 to 30% too narrow, by our tests."], "caution": "The crystal's structure or ground state is in some doubt; see the notes after the results.", "values": {"has_imaginary_modes": false, "highest_frequency_cm-1": 350, "optical_frequencies_at_gamma_cm-1": [54, 63, 71, 76, 85, 127, 135, 169, 191, 197, 229, 234, 250, 256, 328], "highest_longitudinal_frequency_at_gamma_cm-1": 348, "frequencies_at_zone_boundary_cm-1": {"q = (0, 0, 1/2)": [23, 23, 26, 47, 59, 71, 72, 85, 129, 134, 187, 187, 197, 229, 235, 250, 279, 328], "q = (0, 1/2, 1/2)": [36, 36, 52, 52, 69, 69, 127, 127, 131, 131, 180, 180, 215, 215, 240, 240, 344, 344], "q = (0, 1/2, 0)": [51, 51, 52, 52, 58, 58, 129, 129, 131, 131, 180, 180, 215, 215, 237, 237, 345, 345], "q = (1/2, 1/2, 1/2)": [53, 53, 70, 70, 94, 94, 137, 137, 150, 150, 168, 168, 229, 229, 230, 230, 334, 334], "q = (1/2, 1/2, 0)": [57, 57, 67, 67, 93, 93, 137, 137, 150, 150, 169, 169, 230, 230, 230, 230, 334, 334], "q = (1/2, 0, 0)": [58, 58, 59, 59, 69, 69, 107, 107, 149, 149, 165, 165, 233, 233, 254, 254, 292, 292], "q = (1/2, 0, 1/2)": [58, 58, 59, 59, 69, 69, 106, 106, 149, 149, 167, 167, 232, 232, 254, 254, 292, 292]}, "dispersion_cm-1": {"(ζ, 0, 0)": {"ζ = 0": [0, 0, 0, 54, 63, 71, 76, 85, 135, 147, 169, 191, 229, 234, 250, 256, 265, 328], "ζ = 1/8*": [18, 26, 40, 55, 70, 73, 74, 85, 140, 149, 168, 186, 233, 234, 251, 257, 264, 325], "ζ = 1/4*": [35, 45, 59, 67, 68, 76, 82, 91, 147, 153, 165, 174, 233, 238, 247, 261, 270, 317], "ζ = 3/8*": [49, 55, 63, 63, 65, 77, 99, 103, 150, 151, 164, 167, 232, 233, 252, 256, 282, 304], "ζ = 1/2": [58, 58, 59, 59, 69, 69, 107, 107, 149, 149, 165, 165, 233, 233, 254, 254, 292, 292]}, "(0, ζ, 0)": {"ζ = 0": [0, 0, 0, 61, 63, 71, 76, 85, 127, 135, 169, 191, 197, 229, 234, 256, 328, 348], "ζ = 1/8*": [13, 19, 32, 62, 64, 70, 77, 93, 128, 135, 170, 189, 198, 228, 235, 252, 332, 349], "ζ = 1/4*": [27, 35, 48, 60, 65, 66, 93, 110, 129, 134, 172, 186, 202, 225, 235, 244, 338, 350], "ζ = 3/8*": [40, 45, 53, 57, 61, 62, 116, 125, 130, 133, 176, 183, 208, 221, 236, 239, 342, 348], "ζ = 1/2": [51, 51, 52, 52, 58, 58, 129, 129, 131, 131, 180, 180, 215, 215, 237, 237, 345, 345]}, "(0, 0, ζ)": {"ζ = 0": [0, 0, 0, 54, 63, 71, 76, 85, 127, 135, 183, 191, 197, 229, 234, 250, 279, 328], "ζ = 1/8*": [8, 8, 10, 53, 63, 71, 75, 85, 128, 135, 183, 190, 197, 229, 235, 250, 279, 328], "ζ = 1/4*": [15, 15, 18, 51, 62, 72, 73, 85, 128, 135, 184, 189, 197, 229, 235, 250, 279, 328], "ζ = 3/8*": [20, 21, 24, 48, 60, 72, 72, 85, 129, 134, 185, 188, 197, 229, 235, 250, 279, 328], "ζ = 1/2": [23, 23, 26, 47, 59, 71, 72, 85, 129, 134, 187, 187, 197, 229, 235, 250, 279, 328]}}, "density_of_states": {"bin_width_cm-1": 20, "percent_of_modes": [0, 3, 13, 14, 7, 4, 6, 8, 9, 2, 2, 15, 5, 1, 1, 2, 5, 2]}, "mean_frequency_cm-1": 155, "mean_frequency_by_element_cm-1": {"Lu": 105, "S": 251, "Br": 109}, "debye_temperature_of_the_mean_frequency_K": 297, "widest_gap_cm-1": 6, "branch_groups": [{"branches": 12, "range_cm-1": [0, 191], "kinetic_energy_percent": {"Br": 49, "Lu": 47}}, {"branches": 6, "range_cm-1": [197, 350], "kinetic_energy_percent": {"S": 92}}], "zero_point_energy_meV_per_atom": 28.8, "vibrational_free_energy_meV_per_atom": {"50 K": 28, "100 K": 22, "200 K": -1, "298 K": -35, "600 K": -183, "1000 K": -438}, "vibrational_entropy_J_per_K_mol_atoms": {"50 K": 6.1, "100 K": 15.1, "200 K": 28.7, "298 K": 37.8, "600 K": 54.7, "1000 K": 67.3}, "isochoric_heat_capacity_J_per_K_mol_atoms": {"50 K": 9.4, "100 K": 16.6, "200 K": 22.0, "298 K": 23.5, "600 K": 24.6, "1000 K": 24.8}, "isochoric_specific_heat_at_298_K_J_per_g_K": 0.246, "mean_on_site_force_constant_N_per_m": {"Lu": 148, "S": 127, "Br": 68}, "rms_displacement_along_one_axis_at_298_K_Å": {"Lu": 0.1, "S": 0.1, "Br": 0.136}, "rms_displacement_along_one_axis_at_0_K_Å": {"Lu": 0.035, "S": 0.05, "Br": 0.051}, "rms_displacement_by_axis_at_298_K_Å": {"Lu": {"a": 0.088, "b": 0.083, "c": 0.124}, "S": {"a": 0.097, "b": 0.075, "c": 0.123}, "Br": {"a": 0.109, "b": 0.173, "c": 0.116}}}, "structure": {"origin_choice": 2, "cell": {"a": 3.928, "b": 5.26, "c": 7.991}, "sites": [["Lu", "2a", 0.25, 0.25, 0.1355], ["S", "2b", 0.25, 0.75, 0.0922], ["Br", "2b", 0.25, 0.75, 0.6246]], "relaxed_in": "r²SCAN+rVV10", "starting_structure": "a calculated one from the Materials Project"}, "ground_state": {"method": "r²SCAN+rVV10", "program": "dft", "energy_above_hull_meV_per_atom": 0, "magnetic_order": "none"}, "notes_on_the_results": {"notes": ["The zone's boundary is listed only where a wave doubles the cell. The softest mode there has 65% of its kinetic energy on Lu, 23% on Br and 11% on S, and moves the atoms mostly along a.", "The remaining notes are on the crystal's structure and ground state.", "Learned potentials relaxed some other structures of this formula and put them higher, and DFT didn't calculate them, so one may still be lower."]}, "run_times": {"this_property": ["r²SCAN+rVV10 single point, 7 runs (6 atoms, 128 k-points): 14 to 23 s each on 4 vCPUs (AMD EPYC), summing to 2.4 min.", "r²SCAN+rVV10 single point, 30 runs: from 11 s (12 atoms, 64 k-points) to 31 s (24 atoms, 32 k-points) on 16 vCPUs, summing to 9.1 min.", "r²SCAN DFPT permittivity and Born charges with their ground state (6 atoms, 48 k-points, further k-points of its own for the field's response): 44 s on 4 vCPUs (AMD EPYC).", "phonopy, phonon spectrum and thermal properties from given force constants (6 atoms): 1 s on 4 vCPUs (Intel Xeon).", "phonopy, phonon density of states from given force constants (6 atoms): 2 s on 4 vCPUs (Intel Xeon).", "phonopy, phonon dispersion from given force constants (6 atoms): 1 s on 4 vCPUs (Intel Xeon).", "Together these used 2.6 vCPU-hours."]}}